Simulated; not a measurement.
{"step": "Ni(Cp)* → Ni* + (Cp)*", "abbreviations": {"Cp": "cyclopentadienyl, C5H5"}, "face": "NiSi(010)", "about": "Part of a network of reactions for the thermal atomic layer deposition of NiSi on itself. The slab was cut from the crystal at rev-vdW-DF2's lattice (a = 5.156, b = 3.364, c = 5.600 Å), and is 6.7 Å thick, with its lowest 40% of atoms held and Ni and Si outermost. In rev-vdW-DF2 its surface energy is 16% above that of the lowest face that was tried, (111), at chemical potentials midway between those of the film's equilibria with its two neighbouring solids. In rev-vdW-DF2's tests of this slab with Cl, CO and an adatom, a finer k-mesh than the energies' moved an energy of adsorption by up to 0.01 eV (0.9%), a wider cell (where the site was the same) by 0.05 eV (3.9%), and more held layers by 0.03 eV (2.3%), where the percentages are of those energies' mean size. Large adsorbates in the wide cell also shift the top atoms sideways, by up to 0.5 Å, which those tests don't cover. ", "method": "Plane-wave PAW DFT in our DFT code. rev-vdW-DF2 made the structures and vibrations, from starts that learned potentials proposed, and r²SCAN+rVV10, optB88-vdW and RPBE are single points on those structures. optB88-vdW is close kin to rev-vdW-DF2, so their agreement shows little, and RPBE has no dispersion, so it binds large fragments too weakly. A star marks what is adsorbed. Each fragment is alone in its cell on a clean face, where a film that grows is crowded and rough. Energies are electronic, with no zero-point energy unless they say so. The slab is Ni40Si40, with its lowest 32 atoms held, in a cell of 1.16 nm² by 22.5 Å, with a dipole correction. Its k-mesh is 2×2 shifted for structures and 3×3 shifted for energies, which are extrapolated from a Gaussian smearing of 0.2 eV. Each energy had a search for lower electronic states. rev-vdW-DF2's also tested for a magnet, and the other methods have spin only where it found one. Wavenumbers are with the slab held still, so by the reduced mass the stretch of a bond to one of its atoms is too low, by up to about half where that atom is much the lighter. Reactants and products are each at their lowest found, and apart, from runs that aren't among those timed here. Atoms count as bonded within 1.22 times the sum of their covalent radii plus 0.1 Å, and hollows of different stacking aren't told apart.", "search": "The learned potential PET-MAD began 32 scans, and refined the lowest, which it also tried at 24 other places. Another learned potential climbed from 32 copies of the lowest tops. DFT tried 2 of the lowest paths, and a lower one may exist. Moves between sites and conformers are taken to be faster than the step. One calculator jumped between all these structures, which is the likely cause of any warning on its trajectory's energy.", "known_errors": ["Against 15 barriers of small molecules on Ru, Rh, Ir and NiAl, derived from measurements (three are those of functionals that match molecular beams, one of them RPBE), the mean absolute error was 0.41 eV (46% of the mean size) in rev-vdW-DF2, 0.50 (55%) in r²SCAN+rVV10, 0.35 (39%) in optB88-vdW and 0.16 (18%) in RPBE. On average rev-vdW-DF2 put the 7 from the gas 0.56 eV (77%) too low, the 5 splittings on the surface 0.29 eV (31%) too low and the 3 recombinations 0.28 eV (22%) too high. In rev-vdW-DF2, 29 differences between them of over 0.2 eV (0.87 on average) were 58% off, and 86% had the right sign. So rev-vdW-DF2 missed our pass mark (0.2 eV and 25%, with differences under 50% off and 85% right in sign). RPBE met it. Trends between faces are barely tested. No measured case had a halogen, a precursor or a large ligand, or was on Mo or a silicide.", "In all 26 whole reactions that were checked against tabulated enthalpies (of metal halides, carbonyls and RuO₄), all four methods put the way from the gaseous precursor to the film too far uphill, by a mean 1.6 to 1.9 eV a molecule (47% to 57% of the mean size). Their spread doesn't show this error, and how it's shared among the steps is unknown.", "A random 162 steps were searched again on PET-MAD alone, about three times as hard and from another seed. In rev-vdW-DF2 its top was over 0.1 eV lower (about 14% of a typical barrier) in 24, and that much higher in 11. Only 10 of the lower ones were converged saddles that lead to the products, and those were at most 0.5 eV lower.", "As a test of the program alone, VASP made r²SCAN+rVV10 single points on the same structures for 1099 steps of smaller fragments without spin. Its barriers differed from our DFT code's by a mean 0.004 eV (0.6% of their mean size), and by at most 0.03."], "outcome": "The top is a saddle that was converged on DFT's forces, with a negative curvature along its mode. DFT relaxations from its two sides gave the structures before and after it. Those could stop at 0.05 eV/Å, so either may be a shelf and no true minimum.", "top_above_the_reactants_eV": {"rev-vdW-DF2": 0.73, "r²SCAN+rVV10": 0.82, "optB88-vdW": 0.71, "RPBE": 0.81, "range": "0.11 eV, 14% of their mean size (0.11 eV without RPBE)"}, "reaction_energy_eV": {"rev-vdW-DF2": -0.24, "r²SCAN+rVV10": -0.34, "optB88-vdW": -0.26, "RPBE": -0.2, "range": "0.14 eV, 54% of their mean size (0.10 eV without RPBE)", "signs": "agree"}, "rates": {"about": "By transition-state theory, at kT/h over the highest in free energy of the top and the two sides, with no tunnelling, diffusion or count of equivalent paths. Where two fragments meet, a constant is per site, and is to be multiplied by both coverages. The adsorbate's atoms vibrate harmonically on a rigid slab, with imaginary modes and those under 50 cm⁻¹ raised to that, which understates the entropy of what is loosely bound.", "°C": [200, 300, 400], "forward": {"rev-vdW-DF2_zero_point_change_to_the_top_eV": -0.06, "rev-vdW-DF2_prefactor_over_the_top_at_300_°C_per_s": "3.8e+12", "log10_rate_constant_per_s": {"rev-vdW-DF2": [5.4, 6.7, 7.6], "r²SCAN+rVV10": [4.5, 5.9, 6.9], "optB88-vdW": [5.7, 6.9, 7.8], "RPBE": [4.6, 6.0, 7.0], "range": [1.2, 1.0, 0.9], "range_without_RPBE": [1.2, 1.0, 0.9]}}, "backward": {"rev-vdW-DF2_zero_point_change_to_the_top_eV": -0.07, "rev-vdW-DF2_prefactor_over_the_top_at_300_°C_per_s": "1.9e+13", "log10_rate_constant_per_s": {"rev-vdW-DF2": [3.6, 5.3, 6.6], "r²SCAN+rVV10": [1.6, 3.7, 5.2], "optB88-vdW": [3.6, 5.3, 6.6], "RPBE": [3.2, 5.0, 6.3], "range": [2.0, 1.6, 1.4], "range_without_RPBE": [2.0, 1.6, 1.4]}}}, "in_rev-vdW-DF2": {"apart": {"Ni(Cp)*": "Ni to 3 Ni and 3 Si; C to 1 Ni (×2); C to 1 Si", "Ni*": "Ni to 4 Ni and 3 Si", "(Cp)*": "C to 1 Si (×3); C to 1 Ni (×2)"}, "along_the_path": {"before": {"eV_against_the_top_on_the_structures_mesh": -0.25, "parting_Ni1–C6_Å": 2.05, "bonded": "Ni to 3 Ni and 3 Si; C to 1 Ni (×2); C to 1 Si (×2)"}, "top": {"eV_against_the_top_on_the_structures_mesh": 0.0, "parting_Ni1–C6_Å": 2.64, "bonded": "Ni to 3 Ni and 4 Si; C to 1 Ni (×2); C to 1 Si (×2)"}, "after": {"eV_against_the_top_on_the_structures_mesh": -0.48, "parting_Ni1–C6_Å": 3.46, "bonded": "Ni to 4 Ni and 4 Si; C to 1 Ni (×3); C to 1 Si (×2)"}}, "at_the_top": {"bonds_to_the_slab_Å": {"Ni1–Si(s)": [2.18, 2.3, 2.39, 2.52], "Ni1–Ni(s)": [2.4, 2.56, 2.68], "C2–Ni(s)": [2.2], "C4–Ni(s)": [2.14], "C8–Si(s)": [1.96], "C10–Si(s)": [1.96]}, "own_bonds_Å": {"C2–C4": 1.44, "C4–C6": 1.43, "C6–C8": 1.48, "C2–C10": 1.53, "C8–C10": 1.54}, "bader_charge_e": -1.53, "bader_charges_e": {"Ni1": -0.32, "C2": -0.16, "C4": -0.12, "C6": -0.1, "C8": -0.52, "C10": -0.55}, "work_function_eV": {"clean": 5.01, "with_it": 4.27}, "d_band_centre_of_the_bonded_atoms_when_clean_eV": -2.02, "largest_move_of_a_slab_atom_Å": 0.62, "wavenumbers_cm-1": "138i 124 154 169 216 237 245 299 392 527 574 612 712 738 773 836 881 900 959 965 1022 1024 1034 1150 1206 1241 1315 1322 2905 2967 3000 3071 3087", "structure_Å": "Ni1 0.00 0.00 0.41; C2 -3.06 2.94 1.76; H3 -3.96 3.40 2.20; C4 -2.73 1.58 2.10; H5 -3.42 0.88 2.57; C6 -1.31 1.43 2.19; H7 -0.83 0.68 2.82; C8 -0.65 2.71 1.81; H9 0.19 2.99 2.47; C10 -1.77 3.77 1.70; H11 -1.74 4.47 2.55; Si(s) 1.08 0.31 -1.60; Ni(s) -0.63 -1.20 -1.76; Ni(s) -1.21 1.35 -1.56; Si(s) 0.31 -2.47 0.02; Si(s) 0.19 2.36 0.07; Si(s) -2.12 -0.21 -0.05; Ni(s) 2.14 -1.06 0.15; Ni(s) -3.56 1.56 0.13; Si(s) -1.97 4.81 0.05"}}, "run_times": ["a search for a fragment's poses with the learned potential PET-MAD (91 atoms): 571 s on 16 vCPUs (AMD EPYC).", "a search for a step's saddles with the learned potential PET-MAD (91 atoms): 1,630 s on 16 vCPUs (AMD EPYC).", "rev-vdW-DF2 search for a saddle and its ends in our DFT code, with the learned potential PET-MAD choosing the steps (91 atoms): 992 s on 16 vCPUs (Intel Xeon).", "rev-vdW-DF2 relaxation of a slab in our DFT code (80 atoms): 40 s on 16 vCPUs (Intel Xeon).", "rev-vdW-DF2 single point on a slab in our DFT code, with a search for lower electronic states, 3 runs (80 to 91 atoms): 25 to 1,836 s each on 16 vCPUs (AMD EPYC, Intel Xeon).", "r²SCAN+rVV10 single point on a slab in our DFT code, with a search for lower electronic states, 2 runs (80 to 91 atoms): 243 to 288 s each on 16 vCPUs (Intel Xeon).", "optB88-vdW single point on a slab in our DFT code, with a search for lower electronic states, 2 runs (80 to 91 atoms): 48 to 52 s each on 16 vCPUs (AMD EPYC, Intel Xeon).", "RPBE single point on a slab in our DFT code, with a search for lower electronic states, 2 runs (80 to 91 atoms): 28 to 48 s each on 16 vCPUs (AMD EPYC).", "searches for saddles and their ends with a learned potential, and not DFT (91 atoms): 34 s on one shared H100.", "rev-vdW-DF2 force constants of an adsorbate by finite differences in our DFT code, 2 runs (91 atoms): 593 to 790 s each on 16 vCPUs (AMD EPYC)."]}